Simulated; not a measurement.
{"material": "Fe(110) on ZrO₂(100) (polar orthorhombic hafnia structure)", "family": "metal films on oxides and halides", "design": {"metal": "Fe(110)", "substrate": "o-ZrO2(100)"}, "interface": "Fe(110) on ZrO₂(100) (polar orthorhombic hafnia structure)", "metal_structure": "bcc", "model": "A clean film on a clean face, at 0 K. It is strained to a common cell with at least six of its atoms to a layer, and never to a smaller one or a multiple of that, even where the two lattices match, so it usually meets the face at many different sites. The work of adhesion is the work to part them, or twice the metal's surface energy if that is less. The contact angle follows from it by the Young–Dupré equation.", "method": "r²SCAN+rVV10 with PAW at 450 eV, in the DFT code. The learned potential PET-MAD searched for the face's reconstruction and the film's placing, and DFT relaxed the lowest that it found, with the ceramic's lower half held and the film's outer layers rigid. There is no dipole correction. Each material's crystal and surface energy, and an insulator's band edges, were calculated once beforehand, and aren't among this design's timed runs.", "check_against_measurements": {"summary": "The work of adhesion was compared with published wetting, mostly read at second hand (Harding 1970, Ogino 1973, Li 1992, Gladkikh 2015, and others). Nearly all is of liquid drops, whose works were divided by 0.78, the median ratio of the liquids' measured tensions to the calculated surface energies. On 46 pairs, changes were 0.73 J/m² off, against 0.84 for predicting none, but changes of substrate alone were no better than predicting none, and Fe, Co and Ni on silica came out about 1 J/m² too low. So the least change is supported only for a change of metal. A single contact angle, fitted to all pairs, does better, at 0.60. Pairs that reacted in the laboratory were left out, though some are allowed here, such as Ti on MgO. The angle was not scored, and the height and the barrier are unchecked. Three pairs that were found later, on Y₂O₃ and BaTiO₃, were missed by 0.4 to 0.6 J/m², and leave those figures nearly as they are. Only 16 of the listed crystals were compared, so the rest are unchecked, as are films of Sb, Bi and compounds.", "properties": {"work of adhesion": {"bar": "missed, with an error in a change of 0.73 J/m² where at most 0.45 was allowed, and 73% of signs right where 80% were needed", "least_change_taken_as_resolved": "0.8 J/m²"}}, "failed": {"a work of adhesion's change between two substrates": "an error in a change of 0.68 J/m², against a bar of 0.45 and 0.60 for predicting no change"}}, "warnings": ["PET-MAD has no spin and distorts iron films, so this placing is little better than random. A defect left in the film can lower the work by about 0.25 J/m².", "The pair was screened for reactions by a potential with no spin, which can miss this metal's."], "work_of_adhesion_J_per_m2": 1.92, "work_to_part_J_per_m2": 1.92, "work_to_part_before_sides_relax_J_per_m2": 2.46, "work_to_part_by_PET_MAD_J_per_m2": 2.04, "given_back_as_sides_relax_J_per_m2": {"film": 0.08, "ceramic": 0.46}, "contact_angle_degrees": 109, "metal_surface_energy_J_per_m2": 2.84, "ceramic_surface_energy_mean_of_both_faces_J_per_m2": 1.82, "first_layer_above_highest_ceramic_atom_angstrom": 1.45, "first_layer_to_nearest_ceramic_atom": {"Fe–O": {"least_angstrom": 1.92, "mean_angstrom": 2.18, "film_atoms": 9, "film_atoms_near_the_least": 8, "near_means_within_angstrom": 0.35}, "Fe–Zr": {"least_angstrom": 2.76, "mean_angstrom": 3.0, "film_atoms": 9, "film_atoms_near_the_least": 6, "near_means_within_angstrom": 0.35}}, "in_the_top_angstrom_of_a_cell_of_the_bare_face": "2 O and 1 Zr", "area_angstrom2": 51.5, "film_principal_strains": [0.0261, -0.0328], "angle_as_laid_between_film_shortest_in_plane_bond_and_face_shortest_repeat_degrees": 26.5, "k_mesh": [4, 4, 1], "electron_barrier_with_HSE06_edges_eV": 1.39, "ceramic_HSE06_gap_on_its_mesh_eV": 5.52, "barrier_range_over_the_middle_atoms_eV": 0.27, "barrier_definition": "The bulk's HSE06 conduction edge, lined up on the electrostatic potential at the slab's middle atoms, less the slab's r²SCAN+rVV10 Fermi level. The range is the span of those atoms' line-ups. That span is between single sites of a thin, relaxed slab, and isn't the mean's error. In 173 test designs the innermost atoms alone moved the mean by at most about 0.25 eV.", "bulk_HSE06_and_r2SCAN_edges_seconds_on_16_CPUs": 137, "crystals": ["ZrO₂ is indexed in Pca21, with a = 5.271 Å, b = 5.061 Å, c = 5.084 Å, as DFT relaxed it. It started from the Materials Project's entry mp-556605, which PET-MAD relaxed first."], "structure_relaxed_by_PET_MAD": {"cell_angstrom": [[5.061, 5.084, 0.0], [-5.061, 5.084, 0.0], [0.0, 0.0, 28.138]], "elements": ["O", "O", "O", "O", "Zr", "Zr", "Zr", "Zr", "O", "O", "O", "O", "O", "O", "O", "O", "Zr", "Zr", "Zr", "Zr", "O", "O", "O", "O", "O", "O", "O", "O", "Zr", "Zr", "Zr", "Zr", "O", "O", "O", "O", "O", "O", "O", "O", "Zr", "Zr", "Zr", "Zr", "O", "O", "O", "O", "Fe", "Fe", "Fe", "Fe", "Fe", "Fe", "Fe", "Fe", "Fe", "Fe", "Fe", "Fe", "Fe", "Fe", "Fe", "Fe", "Fe", "Fe", "Fe", "Fe", "Fe", "Fe", "Fe", "Fe", "Fe", "Fe", "Fe", "Fe", "Fe", "Fe", "Fe", "Fe", "Fe", "Fe", "Fe", "Fe"], "positions_angstrom": [[0.03, 6.371, 5.5], [0.03, 1.287, 5.5], [2.5, 4.002, 5.714], [-2.561, 4.002, 5.714], [1.214, 2.564, 6.45], [1.214, 7.648, 6.45], [3.838, 5.182, 6.616], [-1.223, 5.182, 6.616], [-2.308, 6.746, 7.29], [2.753, 6.746, 7.29], [0.113, 3.856, 7.591], [0.113, 8.94, 7.591], [0.116, 1.322, 8.09], [0.116, 6.406, 8.09], [2.794, 4.3, 8.458], [-2.267, 4.3, 8.458], [-1.218, 7.666, 9.055], [-1.218, 2.582, 9.055], [1.164, 5.119, 9.337], [-3.898, 5.119, 9.337], [-2.884, 6.916, 9.902], [2.177, 6.916, 9.902], [-0.193, 8.898, 10.425], [-0.193, 3.814, 10.425], [-0.193, 6.356, 10.615], [-0.193, 1.271, 10.615], [2.187, 4.35, 11.16], [-2.87, 4.336, 11.142], [1.165, 2.548, 11.664], [1.175, 7.625, 11.662], [3.869, 5.098, 11.961], [-1.196, 5.108, 11.963], [-2.26, 6.851, 12.623], [2.772, 6.809, 12.659], [0.134, 3.844, 12.978], [0.132, 8.895, 12.977], [0.135, 1.291, 13.327], [0.141, 6.369, 13.414], [2.905, 4.31, 13.839], [-2.216, 4.259, 13.741], [-1.193, 7.67, 14.377], [-1.196, 2.608, 14.345], [1.237, 5.069, 14.596], [-3.877, 5.053, 14.507], [-2.645, 6.53, 15.305], [2.417, 6.671, 15.511], [0.247, 8.628, 15.57], [0.49, 3.315, 15.386], [-1.172, 11.602, 16.958], [-2.076, 9.186, 17.307], [1.328, 12.39, 16.742], [-2.766, 13.373, 16.969], [-3.576, 11.007, 17.08], [-0.399, 14.142, 16.91], [0.542, 9.929, 17.035], [-5.363, 12.678, 17.139], [-1.944, 15.766, 16.822], [0.41, 11.511, 18.742], [-0.549, 9.166, 18.903], [-2.164, 7.13, 18.609], [-1.351, 13.147, 18.768], [-2.216, 10.871, 18.898], [-3.852, 8.787, 18.668], [-2.942, 14.899, 18.75], [-3.846, 12.607, 18.864], [-5.428, 10.67, 18.636], [-1.056, 11.804, 20.619], [-2.181, 9.545, 20.619], [1.756, 12.369, 20.619], [-2.743, 13.499, 20.619], [-3.868, 11.24, 20.619], [0.069, 14.064, 20.619], [0.631, 10.11, 20.619], [-5.555, 12.934, 20.619], [-1.618, 15.759, 20.619], [0.35, 12.087, 22.638], [-0.775, 9.827, 22.638], [-1.9, 7.568, 22.638], [-1.337, 13.782, 22.638], [-2.462, 11.522, 22.638], [-3.587, 9.262, 22.638], [-3.024, 15.476, 22.638], [-4.149, 13.217, 22.638], [-5.274, 10.957, 22.638]]}, "structure_relaxed_by_DFT": {"cell_angstrom": [[5.061, 5.084, 0.0], [-5.061, 5.084, 0.0], [0.0, 0.0, 28.138]], "elements": ["O", "O", "O", "O", "Zr", "Zr", "Zr", "Zr", "O", "O", "O", "O", "O", "O", "O", "O", "Zr", "Zr", "Zr", "Zr", "O", "O", "O", "O", "O", "O", "O", "O", "Zr", "Zr", "Zr", "Zr", "O", "O", "O", "O", "O", "O", "O", "O", "Zr", "Zr", "Zr", "Zr", "O", "O", "O", "O", "Fe", "Fe", "Fe", "Fe", "Fe", "Fe", "Fe", "Fe", "Fe", "Fe", "Fe", "Fe", "Fe", "Fe", "Fe", "Fe", "Fe", "Fe", "Fe", "Fe", "Fe", "Fe", "Fe", "Fe", "Fe", "Fe", "Fe", "Fe", "Fe", "Fe", "Fe", "Fe", "Fe", "Fe", "Fe", "Fe"], "positions_angstrom": [[0.03, 6.371, 5.5], [0.03, 1.287, 5.5], [2.5, 4.002, 5.714], [-2.561, 4.002, 5.714], [1.214, 2.564, 6.45], [1.214, 7.648, 6.45], [3.838, 5.182, 6.616], [-1.223, 5.182, 6.616], [-2.308, 6.746, 7.29], [2.753, 6.746, 7.29], [0.113, 3.856, 7.591], [0.113, 8.94, 7.591], [0.116, 1.322, 8.09], [0.116, 6.406, 8.09], [2.794, 4.3, 8.458], [-2.267, 4.3, 8.458], [-1.218, 7.666, 9.055], [-1.218, 2.582, 9.055], [1.164, 5.119, 9.337], [-3.898, 5.119, 9.337], [-2.884, 6.916, 9.902], [2.177, 6.916, 9.902], [-0.193, 8.898, 10.425], [-0.193, 3.814, 10.425], [-0.193, 6.356, 10.615], [-0.193, 1.271, 10.615], [2.197, 4.356, 11.136], [-2.871, 4.345, 11.123], [1.154, 2.556, 11.69], [1.166, 7.628, 11.689], [3.869, 5.103, 11.988], [-1.207, 5.124, 11.987], [-2.272, 6.87, 12.616], [2.752, 6.8, 12.652], [0.16, 3.876, 12.935], [0.166, 8.921, 12.973], [0.124, 1.304, 13.32], [0.125, 6.395, 13.376], [2.96, 4.356, 13.871], [-2.18, 4.263, 13.751], [-1.162, 7.702, 14.412], [-1.187, 2.606, 14.377], [1.246, 5.115, 14.546], [-3.839, 5.097, 14.507], [-2.606, 6.526, 15.264], [2.317, 6.769, 15.486], [0.315, 8.708, 15.612], [0.48, 3.385, 15.32], [-1.395, 11.753, 17.071], [-2.421, 9.504, 17.231], [1.442, 12.331, 16.905], [-3.008, 13.507, 16.991], [-4.127, 11.19, 17.1], [-0.234, 14.043, 17.034], [0.302, 10.123, 17.155], [-5.76, 12.957, 17.145], [-1.841, 15.809, 16.947], [0.084, 12.054, 19.048], [-1.031, 9.791, 19.135], [-2.184, 7.518, 19.056], [-1.616, 13.752, 19.056], [-2.722, 11.484, 19.103], [-3.882, 9.212, 19.094], [-3.274, 15.452, 19.054], [-4.394, 13.176, 19.099], [-5.559, 10.913, 19.073], [-1.319, 11.754, 21.098], [-2.444, 9.495, 21.098], [1.493, 12.319, 21.098], [-3.006, 13.449, 21.098], [-4.131, 11.19, 21.098], [-0.194, 14.014, 21.098], [0.368, 10.06, 21.098], [-5.818, 12.884, 21.098], [-1.881, 15.709, 21.098], [0.087, 12.037, 23.117], [-1.038, 9.777, 23.117], [-2.163, 7.518, 23.117], [-1.6, 13.732, 23.117], [-2.725, 11.472, 23.117], [-3.85, 9.212, 23.117], [-3.287, 15.426, 23.117], [-4.412, 13.167, 23.117], [-5.537, 10.907, 23.117]]}, "run_times": ["search of a film's placings with PET-MAD (84 atoms): 81 s on 16 vCPUs (AMD EPYC).", "r²SCAN+rVV10 relaxation of a slab, 6 runs (36 to 84 atoms): 73 to 2,188 s each on 16 vCPUs (AMD EPYC, Intel Xeon).", "r²SCAN+rVV10 levels of a slab (84 atoms): 151 s on 16 vCPUs (AMD EPYC)."]}